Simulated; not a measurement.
{"formula": "YMgRu", "space_group": "P2_1/c", "property": "orbital make-up of the electronic states", "method": {"name": "r²SCAN, with Löwdin's projections of the states", "program": "our DFT code", "known_error": "In our tests on 61 crystals, our DFT code and VASP agreed within 0.05 eV on a centre and 1 point on a share nine times in ten, but another choice of orbitals often changes a share by 10 to 60% of itself, and typically moves a centre by 0.1 eV, or by 0.3 for an early metal's d and 0.7 for a metal's p."}, "notes": ["Our DFT code projects the states on free atoms' orbitals, made orthogonal by Löwdin's method, and our own script averages over energy, so counts and shares are approximate.", "A shell's centre is the mean energy of the middle 80% of its filled states, over all its element's atoms, and its marks are the means around their 10% and 90% points. Its count includes its share of the bonds, so a formally empty shell has one too.", "Energies are from the Fermi level, and states are counted down to −12 eV, or −17 for Y 4d. A shell may have gaps between its marks, so its centre is a mean and needn't be a level. Weight in a distant band can pull a mark far out, and the centre too.", "Densities of states are of both spins, and are converged to about 5%, except beside narrow peaks and in dips. Those at the Fermi level are averaged over about 0.1 eV, so beside a steep edge they take in its tail.", "The rest of the states lies in shells that aren't named, such as most elements' outer s, or in no orbital, as between the atoms. Most metals' empty p shells aren't projected on, so their neighbours' counts and shares take in part of that weight.", "The d shell of Y is wide enough to take in part of the neighbours' states, so its weight in the filled states and at the Fermi level can be too high."], "values": {"filled_shells": {"Y 4d": {"electrons_per_atom": 2.1, "centre_eV": -1.9, "lower_mark_eV": -3.5, "upper_mark_eV": -0.4}, "Ru 4d": {"electrons_per_atom": 7.7, "centre_eV": -2.0, "lower_mark_eV": -3.2, "upper_mark_eV": -0.5}}, "states_at_the_fermi_level_per_eV_per_atom": 0.68, "mean_states_per_eV_per_atom_in_ranges_from_the_fermi_level": {"−1.5 to 0 eV": 0.96, "−0.3 to 0 eV": 0.58, "0 to 0.3 eV": 0.62, "0 to 1.5 eV": 0.69}, "shares_at_the_fermi_level_percent": {"Ru 4d": 47, "Y 4d": 28, "the rest": 25}, "states_at_the_fermi_level_per_eV_per_atom_of_its_element": {"Y 4d": 0.57, "Ru 4d": 0.96}}, "structure": {"cell": {"a": 6.387, "b": 5.553, "c": 7.922, "beta": 112.21}, "sites": [["Y", "4e", 0.1584, 0.1022, 0.3685], ["Mg", "4e", 0.4182, 0.6015, 0.3052], ["Ru", "4e", 0.1656, 0.6145, 0.5185]], "relaxed_in": "r²SCAN", "starting_structure": "a calculated one from the Alexandria database"}, "ground_state": {"method": "r²SCAN", "program": "our DFT code", "energy_above_hull_meV_per_atom": 36, "magnetic_order": "none"}, "notes_on_the_results": {"notes": ["Within 1.5 eV of the Fermi level the density of states, per eV and atom and averaged over about 0.1 eV, is highest (1.34) at −1.40 eV. Within 1.5 eV of the Fermi level it is lowest (0.54) at −0.15 eV."]}, "run_times": {"this_property": ["Our DFT code, r²SCAN single point with density of states (12 atoms, 210 k-points, 1,188-point k-mesh for the density of states): 33 s on 16 vCPUs (AMD EPYC)."]}}